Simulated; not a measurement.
{"material": "amorphous SiO₂/largely crystalline HfO₂ with an oxide layer of 50% Be and 50% Ti", "family": "dipole layers between amorphous silica and largely crystalline hafnia", "design": {"dopant": "Ti", "codopant": "Be", "share": 50}, "added_cations_1e14_per_cm2": {"Be": 3.63, "Ti": 3.63}, "method": "Learned potentials made this structure. NEP89 quenched the two films, and PET-MAD relaxed them, and then, with every mass set to 25 u, melted the middle of the stack at 5000 K, held it at 3200 K for 4.5 ps, cooled it to 1400 K in 9 ps and then to 100 K, and relaxed it. r²SCAN at 500 eV (PAW, Γ point, dipole correction) then relaxed it for up to 12 steps, towards 0.12 eV/Å. Atoms tagged 0 stayed where the potentials put them, and those tagged 2 moved as one body. The undoped stacks' and crystalline oxides' values were calculated beforehand in the DFT code, with the same PAW files. A threshold shift is the vacuum step of a blank, which is the same stack with a layer of HfO₂, less this stack's.", "check_against_measurements": "This method missed its check: for six elements, differences between mean shifts were 0.32 V off, where 0.25 was allowed and predicting no change gives 0.44. That supports a large change's direction, and not its size. The other quantities are unchecked. No measured shift was compared for Be. Measured with Ti alone, in other stacks: about +0.25 V for 1 nm of its oxide (Maeng et al., Applied Physics Letters 96, 082905, 2010).", "limits": "There is no silicon channel, gate metal or fixed charge, and the layer was put at the interface by hand. The potentials have no explicit long-range electrostatics. PET-MAD's energies favour large dipoles more than r²SCAN's do, so it probably exaggerates differences between layers. The slab's free faces can set its gap. The melt's height is fixed by an assumed volume for each oxide, which the added thickness mostly repeats.", "note": "This is one small glass. Its step scatters from glass to glass by 0.6 to 1.2 V, depending on the layer, so only the mean of many is a prediction. A state's shares are as the DFT code divides it among the atoms, and another division would give other shares.", "zero_of_the_shifts": "The blank only adds HfO₂ to HfO₂, which should shift nothing, yet its vacuum step lies 0.26 ± 0.05 V from that of the stack with no layer, for an unknown cause. So the zero of these shifts is unsure by about that much, and those from the blank were mostly more negative than the measured ones.", "threshold_shift_of_all_cells_V": {"mean": 0.081, "standard_error": 0.068, "cells": 128, "mean_from_the_stack_with_no_layer": 0.345}, "r2SCAN": {"vacuum_step_hafnia_less_silica_eV": -1.805, "slab_gap_eV": 3.316, "highest_filled_state_shares": {"O": 0.94, "Si": 0.01, "Hf": 0.02, "Ti": 0.0, "Be": 0.03}, "lowest_empty_state_shares": {"O": 0.2, "Si": 0.0, "Hf": 0.05, "Ti": 0.74, "Be": 0.0}, "threshold_shift_V": 0.778, "largest_force_left_eV_per_angstrom": 0.078, "dopants": {"Be": {"effective_coordination_number": 3.49, "oxygen_bond_angstrom": 1.593, "share_of_its_oxygens_on_Si": 0.18, "share_of_its_oxygens_on_Hf": 0.82}, "Ti": {"effective_coordination_number": 4.17, "oxygen_bond_angstrom": 1.87, "share_of_its_oxygens_on_Si": 0.24, "share_of_its_oxygens_on_Hf": 0.76}}, "Si_O_Si_bridges": 42, "oxygens_on_one_Si": 12, "O_O_bonds": 0}, "structure_from_the_learned_potentials": {"cell_angstrom": [10.5, 10.5, 28.0], "elements": "O Si O Si O O O O O O Si O Si O O O O Si O Si O O O Si O O Si O O O O Si Si Si O O Si O Si O O O O O O O Si Si Si O Si O Si Si O Si O O O O Si O Si Si O O O O O O Si O O Hf O O O O O O O Hf O O Hf O O Hf Hf Hf Hf O O O O O Hf O O O O O Hf O Hf Hf Hf O Hf O Hf Hf O O O Hf O Hf Hf O O O O Hf O O O O O O Hf O O Hf O O Hf O O Hf Hf O O O O O O O O Ti Be Ti O Be Be Be O Ti O O O O O Ti", "tags": "10001100010110110101101110011001111100011100111000100111100001000000010011211212221112221112221121211221212112211211211221221222211222112112221111111111111111111111", "positions_angstrom": [[1.19, 2.888, 10.293], [8.499, 0.38, 6.359], [6.005, 5.307, 7.952], [9.253, 5.872, 6.894], [8.906, 2.709, 10.697], [6.98, 4.052, 9.887], [2.183, 1.842, 8.14], [8.112, 10.235, 7.803], [0.698, 2.908, 6.22], [6.215, 9.095, 9.334], [9.8, 2.844, 7.067], [8.215, 5.668, 14.957], [0.967, 1.696, 9.226], [5.594, 0.103, 7.333], [1.564, 1.513, 12.487], [8.882, 0.018, 10.788], [1.512, 9.627, 7.809], [6.383, 8.299, 10.727], [10.091, 1.973, 8.403], [9.087, 7.003, 9.787], [4.406, 4.03, 9.752], [7.318, 10.379, 5.347], [6.883, 1.138, 9.543], [3.936, 4.613, 11.191], [6.417, 9.27, 12.004], [7.854, 5.862, 6.062], [1.434, 7.113, 6.045], [0.407, 9.632, 12.273], [2.815, 8.286, 9.787], [1.994, 0.681, 5.78], [9.397, 4.352, 7.433], [10.311, 9.753, 10.768], [1.07, 0.208, 13.288], [1.448, 2.986, 11.877], [8.418, 8.377, 15.402], [3.246, 8.183, 12.487], [5.011, 2.874, 6.144], [5.503, 6.865, 5.844], [4.252, 7.87, 5.852], [7.696, 7.366, 10.544], [3.036, 5.934, 11.02], [0.814, 0.268, 9.975], [9.069, 6.907, 8.158], [4.816, 9.271, 5.136], [10.12, 8.225, 10.185], [5.103, 7.332, 10.799], [8.343, 4.235, 10.772], [2.5, 8.381, 8.2], [2.096, 2.129, 6.536], [8.59, 2.023, 6.337], [3.503, 7.51, 11.08], [5.71, 4.23, 5.563], [5.738, 3.947, 8.828], [7.453, 7.097, 15.221], [9.331, 5.44, 10.261], [7.958, 1.361, 10.768], [10.414, 0.759, 14.301], [1.685, 7.072, 7.665], [0.053, 6.23, 5.926], [9.991, 10.393, 6.053], [1.025, 9.971, 6.279], [0.382, 3.86, 12.692], [6.66, 10.376, 8.515], [6.28, 5.552, 6.351], [3.852, 8.416, 7.319], [5.303, 1.534, 5.262], [3.381, 3.003, 6.11], [5.571, 2.79, 7.689], [1.128, 8.597, 5.45], [3.028, 3.488, 11.995], [5.718, 0.02, 5.71], [2.946, 6.941, 5.359], [8.088, 10.319, 19.17], [6.194, 0.246, 13.295], [6.336, 9.139, 21.044], [8.963, 3.11, 15.605], [8.094, 4.651, 12.374], [6.334, 3.892, 21.045], [8.513, 7.655, 18.471], [8.086, 3.566, 22.856], [8.086, 8.817, 22.857], [4.584, 5.006, 21.339], [6.235, 10.054, 17.273], [1.017, 0.259, 19.137], [9.668, 1.087, 18.762], [9.835, 9.14, 21.04], [1.092, 1.124, 22.804], [8.084, 10.255, 21.331], [2.19, 6.147, 15.042], [2.93, 0.817, 18.639], [8.398, 3.953, 17.555], [9.838, 1.166, 20.85], [4.586, 1.124, 22.803], [2.832, 3.893, 21.046], [1.031, 4.24, 15.483], [4.511, 7.647, 18.196], [4.586, 10.254, 21.332], [4.545, 5.333, 19.21], [1.083, 3.564, 22.864], [0.438, 6.403, 14.183], [6.526, 7.388, 16.62], [6.335, 6.416, 20.854], [2.834, 7.67, 22.435], [2.396, 5.814, 17.066], [2.834, 2.417, 22.431], [1.204, 4.122, 17.482], [9.835, 2.42, 22.432], [3.415, 1.845, 15.344], [2.809, 6.688, 18.793], [1.081, 8.817, 22.858], [1.085, 5.004, 21.338], [8.018, 9.131, 17.243], [3.134, 10.007, 17.195], [2.838, 1.17, 20.843], [2.465, 2.575, 17.759], [9.988, 4.715, 14.259], [4.581, 3.564, 22.859], [6.194, 6.243, 18.585], [4.123, 3.303, 14.12], [9.838, 3.889, 21.045], [8.078, 1.127, 22.801], [7.698, 2.203, 18.322], [1.091, 6.376, 22.807], [1.084, 10.256, 21.33], [3.287, 5.101, 13.927], [2.84, 6.42, 20.851], [2.834, 9.144, 21.049], [9.835, 6.416, 20.854], [8.087, 6.376, 22.809], [1.2, 5.173, 19.265], [4.54, 8.898, 16.504], [6.333, 1.166, 20.845], [4.586, 8.814, 22.857], [6.336, 7.668, 22.436], [4.662, 10.458, 19.331], [8.001, 5.162, 19.209], [9.835, 7.672, 22.433], [4.884, 1.898, 17.804], [6.558, 4.786, 17.181], [6.333, 2.419, 22.429], [8.087, 5.006, 21.336], [4.585, 6.373, 22.813], [2.394, 10.154, 14.024], [3.295, 7.841, 15.236], [7.15, 1.524, 12.132], [4.216, 3.953, 16.147], [9.918, 5.406, 17.397], [6.068, 3.965, 14.575], [0.967, 7.658, 18.72], [9.056, 1.261, 15.334], [3.674, 0.611, 14.411], [6.602, 5.21, 13.326], [4.602, 1.444, 13.256], [3.337, 8.819, 13.887], [5.651, 4.299, 16.077], [3.781, 2.579, 16.73], [10.178, 2.901, 18.13], [10.019, 6.62, 18.852], [5.247, 4.723, 12.185], [9.352, 0.219, 16.9], [7.51, 0.65, 14.775], [6.397, 6.94, 13.96], [4.759, 9.811, 14.632], [6.157, 0.973, 18.625]]}, "structure_after_r2SCAN": {"cell_angstrom": [10.5, 10.5, 28.0], "elements": "O Si O Si O O O O O O Si O Si O O O O Si O Si O O O Si O O Si O O O O Si Si Si O O Si O Si O O O O O O O Si Si Si O Si O Si Si O Si O O O O Si O Si Si O O O O O O Si O O Hf O O O O O O O Hf O O Hf O O Hf Hf Hf Hf O O O O O Hf O O O O O Hf O Hf Hf Hf O Hf O Hf Hf O O O Hf O Hf Hf O O O O Hf O O O O O O Hf O O Hf O O Hf O O Hf Hf O O O O O O O O Ti Be Ti O Be Be Be O Ti O O O O O Ti", "tags": "10001100010110110101101110011001111100011100111000100111100001000000010011211212221112221112221121211221212112211211211221221222211222112112221111111111111111111111", "positions_angstrom": [[1.133, 2.819, 10.28], [8.499, 0.38, 6.359], [6.005, 5.307, 7.952], [9.253, 5.872, 6.894], [8.847, 2.633, 10.72], [6.957, 4.031, 9.9], [2.183, 1.842, 8.14], [8.112, 10.235, 7.803], [0.698, 2.908, 6.22], [6.231, 9.057, 9.293], [9.8, 2.844, 7.067], [7.97, 5.46, 14.932], [0.955, 1.641, 9.202], [5.594, 0.103, 7.333], [1.489, 1.454, 12.538], [8.829, -0.052, 10.738], [1.512, 9.627, 7.809], [6.337, 8.2, 10.649], [10.091, 1.973, 8.403], [9.064, 6.94, 9.784], [4.372, 3.985, 9.703], [7.318, 10.379, 5.347], [6.824, 1.117, 9.57], [3.844, 4.526, 11.13], [6.347, 9.131, 11.957], [7.854, 5.862, 6.062], [1.434, 7.113, 6.045], [0.327, 9.563, 12.23], [2.788, 8.267, 9.78], [1.994, 0.681, 5.78], [9.397, 4.352, 7.433], [10.261, 9.695, 10.723], [0.967, 0.114, 13.27], [1.359, 2.898, 11.855], [8.204, 8.165, 15.331], [3.225, 8.073, 12.427], [5.011, 2.874, 6.144], [5.503, 6.865, 5.844], [4.252, 7.87, 5.852], [7.656, 7.273, 10.512], [2.96, 5.855, 10.957], [0.777, 0.215, 9.952], [9.069, 6.907, 8.158], [4.816, 9.271, 5.136], [10.09, 8.162, 10.173], [5.056, 7.229, 10.684], [8.323, 4.171, 10.773], [2.5, 8.381, 8.2], [2.096, 2.129, 6.536], [8.59, 2.023, 6.337], [3.469, 7.419, 11.017], [5.71, 4.23, 5.563], [5.738, 3.947, 8.828], [7.23, 6.901, 15.165], [9.31, 5.376, 10.269], [7.905, 1.286, 10.792], [10.287, 0.616, 14.278], [1.685, 7.072, 7.665], [0.053, 6.23, 5.926], [9.991, 10.393, 6.053], [1.025, 9.971, 6.279], [0.265, 3.77, 12.619], [6.66, 10.376, 8.515], [6.28, 5.552, 6.351], [3.852, 8.416, 7.319], [5.303, 1.534, 5.262], [3.381, 3.003, 6.11], [5.571, 2.79, 7.689], [1.128, 8.597, 5.45], [2.952, 3.38, 11.925], [5.718, 0.02, 5.71], [2.946, 6.941, 5.359], [7.834, 10.063, 19.072], [6.058, 0.081, 13.238], [6.065, 8.848, 20.937], [8.712, 2.892, 15.52], [8.036, 4.547, 12.384], [6.063, 3.601, 20.938], [8.271, 7.414, 18.376], [7.816, 3.275, 22.749], [7.815, 8.526, 22.75], [4.313, 4.715, 21.232], [5.995, 9.825, 17.192], [0.758, -0.005, 19.04], [9.424, 0.845, 18.665], [9.564, 8.849, 20.934], [0.822, 0.833, 22.697], [7.814, 9.964, 21.224], [1.949, 5.958, 14.968], [2.664, 0.558, 18.524], [8.148, 3.7, 17.462], [9.567, 0.874, 20.743], [4.316, 0.833, 22.696], [2.561, 3.602, 20.939], [0.785, 4.021, 15.385], [4.258, 7.385, 18.106], [4.316, 9.963, 21.225], [4.278, 5.062, 19.104], [0.812, 3.273, 22.757], [0.177, 6.225, 14.142], [6.282, 7.175, 16.541], [6.064, 6.125, 20.747], [2.564, 7.379, 22.328], [2.143, 5.581, 16.971], [2.564, 2.126, 22.324], [0.967, 3.868, 17.367], [9.565, 2.128, 22.325], [3.236, 1.625, 15.271], [2.556, 6.43, 18.699], [0.81, 8.526, 22.751], [0.814, 4.714, 21.231], [7.782, 8.917, 17.169], [2.873, 9.747, 17.097], [2.567, 0.879, 20.736], [2.217, 2.318, 17.644], [9.755, 4.536, 14.163], [4.31, 3.273, 22.752], [5.921, 5.979, 18.491], [3.915, 3.103, 14.054], [9.567, 3.598, 20.938], [7.807, 0.836, 22.694], [7.456, 1.953, 18.248], [0.82, 6.086, 22.7], [0.813, 9.965, 21.223], [3.068, 4.908, 13.888], [2.569, 6.129, 20.744], [2.563, 8.853, 20.942], [9.564, 6.125, 20.747], [7.816, 6.085, 22.702], [0.954, 4.893, 19.162], [4.318, 8.671, 16.427], [6.062, 0.876, 20.738], [4.316, 8.523, 22.75], [6.065, 7.377, 22.329], [4.394, 10.191, 19.225], [7.741, 4.899, 19.115], [9.565, 7.381, 22.326], [4.634, 1.66, 17.733], [6.314, 4.552, 17.091], [6.062, 2.128, 22.322], [7.816, 4.715, 21.229], [4.314, 6.082, 22.706], [2.268, 9.989, 13.976], [3.09, 7.636, 15.145], [7.121, 1.386, 12.182], [3.982, 3.739, 16.091], [9.667, 5.156, 17.31], [5.849, 3.763, 14.507], [0.718, 7.391, 18.637], [8.868, 1.051, 15.274], [3.555, 0.42, 14.339], [6.467, 5.03, 13.305], [4.472, 1.27, 13.191], [3.21, 8.652, 13.836], [5.414, 4.07, 15.992], [3.553, 2.354, 16.654], [9.939, 2.648, 18.02], [9.76, 6.361, 18.755], [5.141, 4.629, 12.132], [9.141, -0.026, 16.823], [7.329, 0.386, 14.764], [6.194, 6.755, 13.892], [4.615, 9.614, 14.577], [5.894, 0.72, 18.55]]}, "run_times": ["melt and quench of 2 cells with the learned potential PET-MAD, 64 runs (164 atoms): 2,217 to 6,527 s each on 4 vCPUs (AMD EPYC, Intel Xeon).", "r²SCAN relaxation, 128 runs (164 atoms): 104 to 839 s each on 16 vCPUs (AMD EPYC, Intel Xeon).", "HSE06 single point, 4 runs (164 atoms): 380 to 562 s each on 16 vCPUs (AMD EPYC)."]}